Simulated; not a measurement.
{"formula": "BaSn(SO4)2", "space_group": "P-3", "property": "elastic stiffness", "method": {"name": "r²SCAN, from the stresses under strains of about 1% with the atoms relaxed, at 0 K", "program": "dft", "known_error": "In our tests of r²SCAN on semiconductors and insulators without moments, the bulk modulus was typically 6% from the measured one (167 crystals), and the shear modulus 4%, mostly too high (57)."}, "notes": ["The constants are the independent ones, in Voigt's notation, with x along a and y in the plane of a and b.", "The first three moduli are a polycrystal's, as Hill's means of Reuss's and Voigt's bounds, and they give the sound speeds and the Debye temperature. The hydrostatic bulk modulus is a single crystal's, in the limit of zero pressure. The minimum conductivity is Cahill's estimate of what vibrations alone would carry in the same solid fully disordered, at high temperature, and isn't the crystal's.", "An elastically stable crystal can still have unstable vibrations.", "The values leave out spin–orbit coupling.", "The remaining notes are on the crystal's structure and ground state.", "The gap in r²SCAN is typically 20 to 30% too narrow, by our tests."], "values": {"bulk_modulus_GPa": 26.7, "shear_modulus_GPa": 18.9, "young_modulus_GPa": 45.9, "poisson_ratio": 0.21, "elastically_stable": true, "elastic_constants_GPa": {"C11": 42.3, "C12": 6.3, "C13": 22.6, "C33": 74.6, "C44": 24.9, "C14": 5.4, "C15": -6.1}, "density_g_per_cm3": 3.92, "hydrostatic_bulk_modulus_GPa": 24.3, "bulk_modulus_bounds_GPa": [24.3, 29.1], "shear_modulus_bounds_GPa": [17.1, 20.7], "universal_anisotropy_index": 1.3, "bulk_over_shear_modulus": 1.41, "young_moduli_along_x_y_z_GPa": [32.7, 32.7, 53.6], "linear_compressibilities_along_x_y_z_per_TPa": [20.0, 20.0, 1.31], "longitudinal_sound_speed_km_per_s": 3.64, "transverse_sound_speed_km_per_s": 2.2, "mean_sound_speed_km_per_s": 2.43, "debye_temperature_K": 288, "minimum_lattice_thermal_conductivity_W_per_m_K": 0.71}, "structure": {"cell": {"a": 5.154, "c": 8.264}, "sites": [["Ba", "1a", 0, 0, 0], ["Sn", "1b", 0, 0, 0.5], ["S", "2d", "1/3", "2/3", 0.2274], ["O", "2d", "1/3", "2/3", 0.0482], ["O", "6g", 0.0926, 0.3704, 0.2849]], "relaxed_in": "r²SCAN", "starting_structure": "a calculated one from the Alexandria database"}, "ground_state": {"method": "r²SCAN", "program": "dft", "energy_above_hull_meV_per_atom": 91, "magnetic_order": "none"}, "run_times": {"this_property": ["r²SCAN relaxation in a fixed cell for the elastic constants, 5 runs (12 atoms, 150 k-points): from 6 s (1 step) to 23 s (6 steps) on 16 vCPUs (AMD EPYC), summing to 86 s."]}}